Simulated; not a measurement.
{"formula": "SnO2", "space_group": "Pbcn", "property": "Seebeck coefficient against doping and temperature", "of": {"carriers": "electrons"}, "method": {"name": "Boltzmann equation at a constant relaxation time, on HSE06's bands with spin–orbit coupling, as our own script fitted them to its levels and r²SCAN's", "program": "The DFT code and BoltzTraP2 26.3.1"}, "notes": ["BoltzTraP2 interpolated the bands from 292 k-points that symmetry leaves distinct, and misses further points near the edges by about 2 meV.", "Each mass is that of one parabolic band with as many electrons and the same conductivity or Seebeck coefficient.", "The values without an axis are for grains of all orientations side by side.", "While one sign of carrier conducts, the coefficient depends on how the relaxation time changes with energy, and not on its length. The second set of values has scattering in proportion to the density of states, which in doped crystals missed measurements by more, nearly always falling short, and sometimes had the wrong sign.", "The highest power factor is sought among the dopings of 10¹⁷ to 10²¹ per cm³ that give the coefficient the carriers' own sign, and leave the Fermi level within 0.5 eV of the gap.", "Doping only moves the Fermi level in the static crystal's bands, which is crude at 10²¹ per cm³. Phonon drag and polarons are left out, and whether the crystal can be so doped or so heated isn't calculated.", "The remaining notes are on the crystal's structure and ground state.", "The gap of an oxide of Zn, Cd, In or tetravalent Sn in r²SCAN is often half the real one."], "caution": "Some of these results are doubtful; see the notes after them.", "values": {"net_doping_per_cm3": [1e+18, 1e+19, 1e+20, 1e+21], "seebeck_coefficient_microvolt_per_K": {"300 K": [-301, -126, -32, null], "600 K": [-390, -200, -63, null], "900 K": [-443, -250, -91, null]}, "seebeck_coefficient_with_scattering_by_density_of_states_microvolt_per_K": {"300 K": [-253, -92, -17, null], "600 K": [-341, -157, -36, null], "900 K": [-393, -202, -55, null]}, "seebeck_coefficient_by_axis_microvolt_per_K": {"a": {"300 K": [-301, -126, -32, null], "600 K": [-389, -200, -63, null], "900 K": [-442, -249, -91, null]}, "b": {"300 K": [-301, -126, -32, null], "600 K": [-390, -200, -63, null], "900 K": [-443, -250, -92, null]}, "c": {"300 K": [-301, -126, -32, null], "600 K": [-390, -201, -63, null], "900 K": [-443, -250, -92, null]}}, "conductivity_over_relaxation_time_1e18_per_ohm_m_s": {"300 K": [0.13, 1.2, 11, null], "600 K": [0.12, 1.2, 11, null], "900 K": [0.12, 1.2, 11, null]}, "conductivity_over_relaxation_time_by_axis_1e18_per_ohm_m_s": {"a": {"300 K": [0.12, 1.2, 11, null], "600 K": [0.12, 1.2, 11, null], "900 K": [0.11, 1.1, 10, null]}, "b": {"300 K": [0.12, 1.2, 11, null], "600 K": [0.12, 1.2, 11, null], "900 K": [0.12, 1.2, 11, null]}, "c": {"300 K": [0.13, 1.3, 12, null], "600 K": [0.13, 1.2, 11, null], "900 K": [0.12, 1.2, 11, null]}}, "fermi_level_above_the_conduction_band_bottom_eV": {"300 K": [-0.02, 0.07, 0.33, null], "600 K": [-0.1, 0.04, 0.33, null], "900 K": [-0.2, -0.01, 0.31, null]}, "conductivity_mass_in_electron_masses": {"300 K": [0.23, 0.23, 0.25, null], "600 K": [0.23, 0.23, 0.26, null], "900 K": [0.24, 0.24, 0.26, null]}, "seebeck_mass_in_electron_masses": {"300 K": [0.22, 0.22, 0.23, null], "600 K": [0.22, 0.22, 0.23, null], "900 K": [0.22, 0.23, 0.23, null]}, "highest_power_factor_over_relaxation_time_1e10_W_per_m_K2_s": {"300 K": 2.0, "600 K": 5.4, "900 K": 9.7}, "doping_at_that_power_factor_per_cm3": {"300 K": 9e+18, "600 K": 3e+19, "900 K": 5e+19}, "seebeck_coefficient_at_that_power_factor_microvolt_per_K": {"300 K": -131, "600 K": -135, "900 K": -136}, "gap_of_these_bands_eV": 3.14}, "structure": {"cell": {"a": 4.731, "b": 5.745, "c": 5.239}, "sites": [["Sn", "4c", 0, 0.1651, 0.25], ["O", "8d", 0.2298, 0.1077, 0.5789]], "relaxed_in": "r²SCAN", "starting_structure": "a calculated one from the Open Quantum Materials Database"}, "ground_state": {"method": "r²SCAN", "program": "dft", "energy_above_hull_meV_per_atom": 17, "magnetic_order": "none"}, "notes_on_the_results": {"notes": ["The bands are r²SCAN's, corrected by a fit to HSE06's own levels at 54 k-points. Near the edges the fit misses a point that is left out of it by about 8 meV, on average.", "The bands have a gap of 3.14 eV, against a gap of 2.07 eV in r²SCAN with spin–orbit coupling.", "Within 0.3 eV of their bottom, the conduction bands have minima at Γ (one valley). Near the valence band's top the fit misses one of HSE06's own levels by 33 meV.", "A null Seebeck coefficient at one doping is where the Fermi level would lie over 0.5 eV beyond the gap, which wasn't calculated.", "The remaining notes are on the crystal's structure and ground state.", "The crystal lies 17 meV per atom above another structure of this formula, one from the Materials Project in space group P4_2/mnm."], "on_the_method": {"known_error": "In our only tests with gaps over 1 eV in r²SCAN, on three oxides and TiCoSb, whose gaps reach 2.2 eV, it fell short of all 14 measured coefficients, typically by a third."}}, "run_times": {"this_property": ["r²SCAN+SOC single point with band energies, 6 runs (12 atoms, 72 k-points): from 7 s (bands at 12 k-points) to 24 s (bands at 124 k-points) on 16 vCPUs (AMD EPYC), summing to 83 s.", "r²SCAN+SOC single point with band energies (12 atoms, 72 k-points, bands at 4 k-points): 23 s on 4 vCPUs (AMD EPYC).", "Gaussian-process model of a hybrid's correction to the bands, 4 runs: 2 to 3 s each on 4 vCPUs, summing to 11 s.", "HSE06+SOC single point with band energies, 3 runs (12 atoms, 36 k-points, light settings): from 62 s to 94 s (both of those: bands at 12 k-points) on 16 vCPUs (AMD EPYC), summing to 4.0 min.", "BoltzTraP2, band interpolation and Boltzmann transport (12 atoms, 12 bands, 292 irreducible k-points): 9 s on 4 vCPUs (AMD EPYC).", "BoltzTraP2, band interpolation and search for valleys (12 atoms, 12 bands, 292 irreducible k-points): 4 s on 4 vCPUs (AMD EPYC).", "Together these used 89 vCPU-minutes."]}}